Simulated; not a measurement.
{"formula": "Ba3Al2Ge4", "space_group": "C2/m", "property": "barrier to an atom's migration", "of": {"atom": "Ge", "mechanism": "interstitial", "path": "the easiest"}, "method": {"name": "r²SCAN in a supercell, on paths from nudged elastic bands in the learned potential PET-MAD", "program": "The DFT code, with UPET 0.3.1 and ASE 3.30 for the paths", "known_error": ""}, "notes": ["The barrier is the least energy, above the lowest form of one isolated interstitial, at which the hops that were found join into an endless path. The energy to make the interstitial, its binding to other defects, and zero-point motion are left out.", "The potential's own figures, the hops' lengths and the size corrections come from structures that the learned potential PET-MAD relaxed and DFT didn't. The potential was trained on r²SCAN.", "Each energy has its own size correction, for the strain between the defect and its periodic copies, which the potential finds in a cell of 315 atoms.", "An element's sites are numbered in the order in which the structure lists them.", "The search follows a limited number of forms and hops, and can miss a lower path.", "Fixed settings of the search for hops, unless a run says otherwise: BFGS relaxes the defect's forms to 0.015 eV/Å or for 150 steps, whichever comes first. Each hop is first relaxed halfway along, in up to 5 of the roomiest ways past the atoms in between. Only hops that may bear on a barrier, and a few more, get a band, by one of those ways. Another way gets one only if its middle lies below that band's top, so a lower way can be missed. A band starts with 5 to 9 images between its ends, and has springs of 1 eV/Å² and the improved tangent. FIRE moves it to 0.3 eV/Å or for 25 steps, and then, with its top image climbing and looser limits for the others, to 0.04 eV/Å or for 80 steps. A band that passes a resting place is split there. A top image that hasn't settled is then moved on its own, by BFGS. A hop is given up if its ends relax to other places, if over 0.12 eV/Å is left on its top image, or if an atom jumps over 2.2 Å between images. In a larger cell BFGS relaxes each form and saddle to 0.01 eV/Å or for 110 steps, with a saddle kept from moving along its unstable mode, or along its band if none is found. It counts as lost there if its fastest atom's distance to one of its 4 nearest neighbours changes by over 0.3 Å. Any band still running 120 minutes into the search is stopped, and so is any relaxation at 180 minutes.", "Fixed settings of the denser bands in PET-MAD: up to 12 hops that still have no saddle, and may decide the easiest path or the barrier that was asked for, get such bands from two starts, and keep the lower. Those have 7 to 35 images between their ends, whatever number the run has set, and springs of 5 eV/Å². FIRE moves them whole for up to 250 steps, and only then do their top images climb, by BFGS. They are given up 220 minutes into the search, and in this potential the search's other two limits on time are 180 minutes longer than usual.", "Fixed settings of DFT's correction of a hop: it takes up to 10 quasi-Newton steps, which start from the potential's force constants and move no atom over 0.2 Å. They end once the next is predicted to change the energy by under 0.02 eV, or 0.06 after the last that is allowed, and that change is added. A saddle whose first forces reach 0.15 eV/Å (rms) is also tested by a step off it, if any step is left."], "caution": "Some of these results are doubtful; see the notes after them.", "values": {"barrier_eV": 0.5, "path_crosses_the_crystal": "along b", "hops_calculated_in_DFT": [{"between": "form C and form C", "atoms_move_by_Å": [2.39, 1.44, 0.94], "saddle_above_the_lowest_form_eV": 0.5}, {"between": "form C and form C", "atoms_move_by_Å": [2.01, 1.44, 0.94], "saddle_above_the_lowest_form_eV": 0.5}, {"between": "form A and form C", "atoms_move_by_Å": [2.39, 1.65, 1.44], "saddle_above_the_lowest_form_eV": 0.51}, {"between": "form B and form D", "length_Å": 2.17, "saddle_above_the_lowest_form_eV": 0.55}, {"between": "form A and form D", "atoms_move_by_Å": [1.97, 0.91], "saddle_above_the_lowest_form_eV": 0.56}], "energy_above_the_lowest_form_eV": {"form A": 0.0, "form B": 0.09, "form D": 0.54}, "neighbours_of_the_atom_that_moves_farthest": {"at_the_limiting_saddle": "2 Ge at 2.35 to 2.49 Å, 2 Ba at 2.92 to 3.19 Å and 1 Al at 3.05 Å", "nearest_other_atom_there": "Ge at 3.29 Å"}, "size_correction_in_the_barrier_eV": -0.08, "by_the_learned_potential_alone": {"barrier_eV": 0.48, "energies_along_the_limiting_hop_without_size_correction_eV": [0.27, 0.42, 0.56, 0.46, 0.33, 0.32, 0.0], "limiting_hop_bows_by_Å": 0.4}}, "structure": {"cell": {"a": 13.232, "b": 4.319, "c": 9.067, "beta": 109.56}, "sites": [["Ba", "2a", 0, 0, 0], ["Ba", "4i", 0.3984, 0, 0.3198], ["Al", "4i", 0.2932, 0, 0.6532], ["Ge", "4i", 0.12, 0, 0.3953], ["Ge", "4i", 0.2849, 0, 0.9447]], "relaxed_in": "r²SCAN", "starting_structure": "a calculated one from the Alexandria database"}, "ground_state": {"method": "r²SCAN", "program": "dft", "energy_above_hull_meV_per_atom": 0, "magnetic_order": "none"}, "notes_on_the_results": {"notes": ["The supercell has 45 atoms and repeats every 9.1 Å, with the crystal's lattice held. The interstitial is neutral, since the crystal comes out as a metal. If the real one has a gap, its interstitial may be charged, and have another barrier.", "As the potential relaxes it, without DFT, the interstitial can rest in several forms. Form A is a pair of Ge atoms 2.44 Å apart, in place of one on a site of Ge2. Form B, which is 0.01 eV higher, is at (0.63, 0.00, 0.19), with 1 Al at 2.41 Å and 3 Ge at 2.50 to 2.85 Å (1 atom of Al has moved 1.1 Å). Form C, which is 0.23 eV higher, is a pair of Ge atoms 2.34 Å apart, in place of one on a site of Ge2. Form D, which is 0.36 eV higher, is at (0.15, 0.00, 0.22), with 3 Ge at 2.42 to 2.80 Å and 2 Al at 2.58 Å.", "The path also needs 1 other kind of hop, with a lower saddle, which this calculation left to the potential.", "On the potential's interstitial and saddle, r²SCAN found forces of 0.11 eV/Å (rms). Relaxing them in r²SCAN moved atoms by up to 0.14 Å. That took 1 step for the interstitial and 1 step for the saddle.", "Of 40 candidate hops, the potential has a finished band for 25. The search dropped 4 of the 40 beforehand, for lying over about 5 eV halfway or for sliding to another resting place. With no correction for the cell's size, it has the limiting hop's top at 0.56 eV. The lowest hops that this calculation left to the potential are one from form A to form B, of 0.91 Å, with its top at 0.05 eV; one from form A to form C, of 0.82 Å, at 0.27 eV; one from form A to form C, in which 4 atoms move together, by 2.28, 2.08, 1.65 and 0.94 Å, at 0.63 eV. Those with no finished band include one from form A to form D, in which 2 atoms move, by 2.90 and 1.65 Å, whose roughly relaxed middle lies at 0.51 eV.", "Joining hops into one network in all three directions takes 1.09 eV, by a calculation that rests partly on structures which only the potential relaxed.", "In the supercell the potential has 0.47 eV for the saddle that limits its own easiest path, and on the same structures, with no atom moved, a second potential, PET-OMat, has 0.43 eV.", "The remaining notes are on the crystal's structure and ground state.", "The ground state's bands, in r²SCAN, touch or overlap only slightly, and that functional can close a real gap."]}, "run_times": {"this_property": ["The learned potential PET-MAD, relaxations and nudged elastic bands for an interstitial's hops, then single points of the smaller cell in PET-OMat (46 atoms, at least 25 paths, minima and saddles relaxed again with 316 atoms): 52 min on 16 vCPUs (AMD EPYC).", "The learned potential PET-MAD, finite-difference Hessian to precondition DFT's steps, 8 runs (46 atoms): 23 to 30 s each on 4 vCPUs (Intel Xeon), summing to 3.4 min.", "r²SCAN single point, 17 runs (46 atoms, 48 k-points): 40 s to 2.6 min each on 16 vCPUs, summing to 20 min.", "Together these used 19 vCPU-hours."]}}